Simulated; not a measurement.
{"material": "P6₃/mmc PdTe(10-10) on Fm-3m TaN(100)", "family": "joints between two conductors", "design": {"substrate": "TaN Fm-3m", "film": "PdTe", "fit": 1}, "method": "One abrupt interface between two stoichiometric slabs in vacuum, at 0 K, with the film strained to the substrate. Indices are on the axes of each space group's standard setting. Each crystal was relaxed beforehand in r²SCAN+rVV10 in VASP. The learned potential PET-MAD ranked its faces and endings, and with D3 chose the arrangement, and but for magnetic metals and some other magnets set the film's thinning and inner displacements and each slab's far face, which DFT holds as they are. r²SCAN+rVV10 in our DFT code (PAW, 480 eV, dipole correction) relaxed up to 6 Å on each side of the interface, and the same atoms of each slab alone, for up to three pairs of endings. The values are those of the pair with the highest work of separation less the cost of its two cuts, which is the potential's less what the bare slabs gain in DFT.", "check_against_measurements": {"summary": "The works were compared with published values for 30 pairs. The 6 pairs of solid elements, whose values rest on estimated surface energies, were 0.27 J/m² off (root mean square), but the 24 of a metal on a carbide, nitride or boride, mostly measured as liquid drops and then raised by 28% (the median by which the solid metals' calculated surface energies exceed their liquids' measured surface tensions), were 1.3 J/m² too high on average, and their differences hardly beat predicting none (1.15 against 1.26 J/m²). The work functions of 41 faces, nearly all of elements, were 0.31 eV off, and 0.11 eV too low on average. Works between other compounds, and the distance, are unchecked. About a fifth of the library was added after this comparison: most of its magnets, ordered alloys and semimetals, every crystal of over 24 atoms, and those with Pr, Nd or a noble gas.", "properties": {"work of separation": {"bar": "missed, with an error in a change of 1.18 J/m², against a bar of 0.45 and 1.44 for predicting no change", "least_change_taken_as_resolved": "1.45 J/m²"}, "contact potential": {"bar": "missed, with an error in a change of 0.41 eV, against a bar of 0.30 and 0.82 for predicting no change", "least_change_taken_as_resolved": "0.45 eV"}}}, "warnings": ["Nothing tests how far the two crystals would react in time, or whether this interface could be grown. Other faces, endings or oxygen contents can give very different values."], "substrate": {"formula": "TaN", "space_group": "Fm-3m", "lattice_lengths_A": [4.389, 4.389, 4.389], "face": "(100)", "cells_in_the_ending": 1, "outer_planes_before_relaxing": "TaN, TaN at 2.2 Å", "on_the_relaxed_bare_face": "each element's outermost atom lies at a depth of 0.0 Å for N and 0.4 Å for Ta", "bare_work_function_eV": 3.16}, "film": {"formula": "PdTe", "space_group": "P6_3/mmc", "lattice_lengths_A": [4.17, 4.17, 5.708], "face": "(10-10)", "cells_in_the_ending": 1, "outer_planes_before_relaxing": "Te, Pd₂ at 1.2 Å, Te at 2.4 Å", "on_the_relaxed_bare_face": "each element's outermost atom lies at a depth of 0.0 Å for Te and 1.2 Å for Pd", "note": "The lattice lengths are the unstrained crystal's, and the bare levels the strained film's.", "bare_work_function_eV": 4.94}, "fit": "5 cells of PdTe(10-10) on 12 of TaN(100), with [1-21-3] along [01-3], in 115.6 Å² and 224 atoms; the film is strained by −0.2% and −2.8% in the plane and +1.8% along its normal", "values": {"work_of_separation_J_per_m2": 1.28, "shortest_distance_across_A": 2.75, "contact_potential_eV": 1.79}, "standard_errors": {}, "definitions": {"work_of_separation_J_per_m2": "The energy to part the interface into two relaxed slabs, with the film still strained.", "shortest_distance_across_A": "The shortest distance between an atom of the substrate and one of the film.", "contact_potential_eV": "The film's work function less the substrate's, on the bare faces that join."}, "search": ["the learned potential PET-MAD, with D3's dispersion, relaxed 32 placings, and has a work of separation of 1.08 J/m² for this one", "TaN ends, before relaxing and in one cell of its face, in TaN, TaN at 2.2 Å", "PdTe ends, before relaxing and in one cell of its face, in Te, Pd₂ at 1.2 Å, Te at 2.4 Å"], "other_endings": [], "bonding": "shortest distance across 2.75 Å (Pd–Ta, the film's atom first); contacts within 1.17 times their covalent radii and 0.7 Å of both atoms' shortest: Pd–Ta 1.7 per nm² at 2.75 Å, Te–Ta 5.2 per nm² at 2.82–3.48 Å", "structure": {"cell_A": [[3.103, 6.206, 0.0], [-15.516, 6.206, 0.0], [0.0, 0.0, 40.32]], "symbols": "Ta N Ta N Ta N Ta N Ta N Ta N Ta N Ta N Ta N Ta N Ta N Ta N Ta N Ta N Ta N Ta N Ta N Ta N Ta N Ta N Ta N Ta N Ta N Ta N Ta N Ta N Ta N Ta N Ta N Ta N Ta N Ta N Ta N Ta N Ta N Ta N Ta N Ta N Ta N Ta N Ta N Ta N Ta N Ta N Ta N Ta N Ta N Ta N Ta N Ta N Ta N Ta N Ta N Ta N Ta N Ta N Ta N Ta N Ta N Ta N Ta N Ta N Ta N Ta N Ta N Ta N Ta N Ta N Ta N Ta N Ta N Ta N Te Pd Pd Te Te Pd Pd Te Te Pd Pd Te Te Pd Pd Te Te Pd Pd Te Te Pd Pd Te Te Pd Pd Te Te Pd Pd Te Te Pd Pd Te Te Pd Pd Te Te Pd Pd Te Te Pd Pd Te Te Pd Pd Te Te Pd Pd Te Te Pd Pd Te Te Pd Pd Te Te Pd Pd Te Te Pd Pd Te Te Pd Pd Te Te Pd Pd Te", "substrate_atoms": 144, "positions_from_the_learned_potential_A": [[-11.14, 7.65, 6.88], [-12.69, 6.11, 6.52], [-12.65, 6.13, 8.8], [-11.1, 7.68, 9.05], [-11.15, 7.67, 11.27], [-12.71, 6.11, 11.06], [-12.62, 6.08, 13.26], [-11.03, 7.62, 13.51], [-11.0, 7.7, 15.7], [-12.57, 6.12, 15.5], [-12.72, 6.1, 17.68], [-11.16, 7.56, 17.85], [-11.14, 10.76, 6.88], [-12.69, 9.21, 6.52], [-12.65, 9.23, 8.8], [-11.1, 10.79, 9.05], [-11.15, 10.77, 11.27], [-12.71, 9.22, 11.06], [-12.58, 9.2, 13.26], [-11.2, 10.9, 13.53], [-11.17, 10.86, 15.73], [-12.57, 9.18, 15.52], [-12.72, 9.13, 17.84], [-11.12, 10.68, 17.93], [-8.04, 7.65, 6.88], [-9.59, 6.11, 6.52], [-9.55, 6.13, 8.8], [-8.0, 7.68, 9.05], [-8.05, 7.67, 11.27], [-9.61, 6.11, 11.06], [-9.45, 6.11, 13.26], [-8.08, 7.8, 13.52], [-8.07, 7.77, 15.72], [-9.51, 6.11, 15.52], [-9.5, 6.1, 17.79], [-7.95, 7.7, 17.92], [-11.14, 4.55, 6.88], [-9.59, 9.21, 6.52], [-9.55, 9.23, 8.8], [-11.1, 4.58, 9.05], [-11.15, 4.57, 11.27], [-9.61, 9.22, 11.06], [-9.62, 9.34, 13.26], [-11.01, 4.56, 13.52], [-11.03, 4.52, 15.73], [-9.6, 9.37, 15.47], [-9.59, 9.18, 17.75], [-11.18, 4.61, 17.92], [-4.93, 4.55, 6.88], [-6.48, 3.0, 6.52], [-6.44, 3.02, 8.8], [-4.89, 4.58, 9.05], [-4.95, 4.57, 11.27], [-6.51, 3.01, 11.06], [-6.36, 3.0, 13.26], [-4.97, 4.69, 13.54], [-4.93, 4.66, 15.75], [-6.4, 3.01, 15.52], [-6.4, 3.02, 17.73], [-4.87, 4.54, 17.95], [-4.93, 7.65, 6.88], [-6.48, 6.11, 6.52], [-6.44, 6.13, 8.8], [-4.89, 7.68, 9.05], [-4.95, 7.67, 11.27], [-6.51, 6.11, 11.06], [-6.52, 6.22, 13.26], [-4.81, 7.65, 13.52], [-4.83, 7.62, 15.73], [-6.53, 6.22, 15.51], [-6.47, 6.14, 17.71], [-4.95, 7.76, 17.89], [-8.04, 4.55, 6.88], [-6.48, 9.21, 6.52], [-6.44, 9.23, 8.8], [-8.0, 4.58, 9.05], [-8.05, 4.57, 11.27], [-6.51, 9.22, 11.06], [-6.4, 9.18, 13.25], [-7.93, 4.52, 13.53], [-7.99, 4.57, 15.73], [-6.37, 9.16, 15.47], [-6.44, 9.32, 17.76], [-7.9, 4.58, 17.93], [-1.83, 4.55, 6.88], [-3.38, 3.0, 6.52], [-3.34, 3.02, 8.8], [-1.79, 4.58, 9.05], [-1.84, 4.57, 11.27], [-3.4, 3.01, 11.06], [-3.42, 3.11, 13.26], [-1.72, 4.54, 13.53], [-1.8, 4.54, 15.75], [-3.45, 3.11, 15.5], [-3.25, 3.0, 17.81], [-1.78, 4.61, 17.93], [-1.83, 7.65, 6.88], [-3.38, 6.11, 6.52], [-3.34, 6.13, 8.8], [-1.79, 7.68, 9.05], [-1.84, 7.67, 11.27], [-3.4, 6.11, 11.06], [-3.29, 6.08, 13.26], [-1.73, 7.62, 13.54], [-1.74, 7.66, 15.77], [-3.27, 6.1, 15.49], [-3.41, 6.18, 17.8], [-1.78, 7.69, 18.01], [-14.24, 7.65, 6.88], [2.83, 6.11, 6.52], [2.87, 6.13, 8.8], [-14.2, 7.68, 9.05], [-14.26, 7.67, 11.27], [2.8, 6.11, 11.06], [2.79, 6.22, 13.27], [-14.14, 7.65, 13.55], [-14.19, 7.66, 15.76], [2.77, 6.24, 15.5], [2.86, 6.03, 17.81], [-14.25, 7.6, 18.03], [1.27, 4.55, 6.88], [-0.28, 3.0, 6.52], [-0.24, 3.02, 8.8], [1.31, 4.58, 9.05], [1.26, 4.57, 11.27], [-0.3, 3.01, 11.06], [-0.2, 2.98, 13.26], [1.38, 4.52, 13.53], [1.41, 4.52, 15.75], [-0.21, 3.03, 15.52], [-0.2, 2.96, 17.74], [1.23, 4.55, 17.94], [-1.83, 1.45, 6.88], [-0.28, 6.11, 6.52], [-0.24, 6.13, 8.8], [-1.79, 1.48, 9.05], [-1.84, 1.46, 11.27], [-0.3, 6.11, 11.06], [-0.16, 6.1, 13.27], [-1.88, 1.58, 13.53], [-1.87, 1.56, 15.74], [-0.18, 6.06, 15.51], [-0.3, 6.14, 17.71], [-1.75, 1.38, 17.92], [1.11, 2.37, 33.8], [-1.05, 3.61, 32.57], [1.4, 4.84, 32.57], [-1.38, 1.13, 31.51], [0.18, 4.23, 30.13], [-0.14, 1.75, 28.96], [-13.16, 9.2, 28.97], [2.67, 5.47, 27.74], [1.12, 2.37, 26.52], [-1.05, 3.64, 25.28], [1.43, 4.89, 25.27], [-1.25, 1.18, 24.08], [0.24, 4.24, 22.82], [0.05, 1.91, 21.51], [-12.82, 9.0, 20.66], [2.76, 5.57, 20.57], [-0.76, 6.09, 33.8], [-2.91, 7.34, 32.57], [-3.56, 2.36, 32.57], [-3.24, 4.85, 31.51], [-1.69, 7.95, 30.13], [-2.0, 5.47, 28.96], [0.5, 6.72, 28.97], [-2.3, 2.99, 27.74], [-0.75, 6.1, 26.52], [-2.95, 7.34, 25.29], [-3.51, 2.3, 25.29], [-3.3, 4.8, 24.2], [-1.72, 7.83, 22.83], [-1.97, 5.32, 21.79], [0.52, 6.66, 21.64], [-2.5, 2.91, 20.56], [-7.58, 7.33, 33.8], [-9.74, 8.58, 32.57], [-7.29, 9.81, 32.57], [-10.07, 6.09, 31.51], [-8.51, 9.19, 30.13], [-8.82, 6.71, 28.96], [-6.33, 7.96, 28.97], [-9.12, 4.23, 27.74], [-7.57, 7.34, 26.52], [-9.77, 8.58, 25.35], [-7.27, 9.87, 25.32], [-10.05, 6.12, 24.06], [-8.52, 9.24, 23.0], [-8.77, 6.3, 20.66], [-6.58, 7.67, 21.81], [-6.25, 9.92, 20.49], [-5.72, 3.61, 33.8], [-7.88, 4.86, 32.57], [-5.43, 6.08, 32.57], [-5.1, 8.57, 31.51], [-6.65, 5.47, 30.13], [-6.96, 2.99, 28.96], [-4.47, 4.23, 28.97], [-4.16, 6.72, 27.74], [-5.71, 3.61, 26.52], [-7.88, 4.8, 25.21], [-5.45, 6.06, 25.35], [-5.19, 8.45, 24.09], [-6.85, 5.22, 22.69], [-3.91, 8.97, 21.44], [-4.57, 4.11, 21.85], [-4.05, 6.45, 20.54], [-9.44, 11.05, 33.8], [-14.7, 6.1, 32.57], [-12.25, 7.32, 32.57], [-11.93, 9.81, 31.51], [-13.48, 6.71, 30.13], [-10.69, 10.43, 28.96], [-11.3, 5.48, 28.97], [-10.99, 7.96, 27.74], [-9.44, 11.06, 26.52], [-14.69, 6.11, 25.36], [-12.25, 7.34, 25.2], [-11.89, 9.89, 24.14], [-13.19, 6.97, 22.55], [-10.62, 10.68, 21.88], [-11.13, 5.38, 21.69], [-10.2, 8.51, 20.42]], "relaxed_positions_A": [[-11.14, 7.65, 6.88], [-12.69, 6.11, 6.52], [-12.65, 6.13, 8.8], [-11.1, 7.68, 9.05], [-11.15, 7.67, 11.27], [-12.71, 6.11, 11.06], [-12.43, 6.31, 13.24], [-10.88, 7.85, 13.52], [-10.89, 7.94, 15.75], [-12.46, 6.26, 15.65], [-12.51, 6.24, 17.73], [-10.95, 7.7, 17.91], [-11.14, 10.76, 6.88], [-12.69, 9.21, 6.52], [-12.65, 9.23, 8.8], [-11.1, 10.79, 9.05], [-11.15, 10.77, 11.27], [-12.71, 9.22, 11.06], [-12.41, 9.39, 13.26], [-10.87, 10.94, 13.57], [-11.01, 10.87, 15.77], [-12.52, 9.25, 15.53], [-12.39, 9.41, 17.89], [-10.83, 10.9, 18.06], [-8.04, 7.65, 6.88], [-9.59, 6.11, 6.52], [-9.55, 6.13, 8.8], [-8.0, 7.68, 9.05], [-8.05, 7.67, 11.27], [-9.61, 6.11, 11.06], [-9.32, 6.33, 13.26], [-7.77, 7.85, 13.55], [-7.79, 7.76, 15.78], [-9.44, 6.35, 15.53], [-9.22, 6.36, 17.84], [-7.78, 7.95, 18.05], [-11.14, 4.55, 6.88], [-9.59, 9.21, 6.52], [-9.55, 9.23, 8.8], [-11.1, 4.58, 9.05], [-11.15, 4.57, 11.27], [-9.61, 9.22, 11.06], [-9.3, 9.42, 13.25], [-10.88, 4.78, 13.53], [-10.81, 4.64, 15.72], [-9.3, 9.41, 15.51], [-9.44, 9.32, 17.81], [-10.95, 4.81, 17.9], [-4.93, 4.55, 6.88], [-6.48, 3.0, 6.52], [-6.44, 3.02, 8.8], [-4.89, 4.58, 9.05], [-4.95, 4.57, 11.27], [-6.51, 3.01, 11.06], [-6.19, 3.19, 13.26], [-4.65, 4.76, 13.49], [-4.62, 4.81, 15.71], [-6.28, 3.21, 15.61], [-6.17, 3.07, 17.73], [-4.74, 4.69, 17.86], [-4.93, 7.65, 6.88], [-6.48, 6.11, 6.52], [-6.44, 6.13, 8.8], [-4.89, 7.68, 9.05], [-4.95, 7.67, 11.27], [-6.51, 6.11, 11.06], [-6.21, 6.32, 13.24], [-4.66, 7.86, 13.53], [-4.66, 7.66, 15.74], [-6.3, 6.16, 15.53], [-6.29, 6.42, 17.73], [-4.75, 7.97, 17.9], [-8.04, 4.55, 6.88], [-6.48, 9.21, 6.52], [-6.44, 9.23, 8.8], [-8.0, 4.58, 9.05], [-8.05, 4.57, 11.27], [-6.51, 9.22, 11.06], [-6.22, 9.42, 13.28], [-7.76, 4.75, 13.5], [-8.0, 4.72, 15.65], [-6.2, 9.22, 15.48], [-6.33, 9.5, 17.76], [-7.7, 4.71, 17.75], [-1.83, 4.55, 6.88], [-3.38, 3.0, 6.52], [-3.34, 3.02, 8.8], [-1.79, 4.58, 9.05], [-1.84, 4.57, 11.27], [-3.4, 3.01, 11.06], [-3.1, 3.18, 13.25], [-1.55, 4.74, 13.5], [-1.71, 4.58, 15.7], [-3.31, 3.13, 15.44], [-3.03, 3.15, 17.77], [-1.53, 4.77, 17.82], [-1.83, 7.65, 6.88], [-3.38, 6.11, 6.52], [-3.34, 6.13, 8.8], [-1.79, 7.68, 9.05], [-1.84, 7.67, 11.27], [-3.4, 6.11, 11.06], [-3.09, 6.33, 13.24], [-1.55, 7.86, 13.55], [-1.65, 7.79, 15.78], [-3.03, 6.23, 15.44], [-3.25, 6.29, 17.77], [-1.58, 7.82, 18.03], [-14.24, 7.65, 6.88], [2.83, 6.11, 6.52], [2.87, 6.13, 8.8], [-14.2, 7.68, 9.05], [-14.26, 7.67, 11.27], [2.8, 6.11, 11.06], [3.11, 6.3, 13.25], [-13.96, 7.84, 13.57], [-14.17, 7.77, 15.78], [2.96, 6.3, 15.5], [3.13, 6.15, 17.81], [-13.94, 7.79, 18.0], [1.27, 4.55, 6.88], [-0.28, 3.0, 6.52], [-0.24, 3.02, 8.8], [1.31, 4.58, 9.05], [1.26, 4.57, 11.27], [-0.3, 3.01, 11.06], [0.02, 3.17, 13.24], [1.52, 4.76, 13.51], [1.66, 4.64, 15.7], [-0.03, 3.25, 15.54], [-0.02, 2.98, 17.76], [1.41, 4.69, 17.81], [-1.83, 1.45, 6.88], [-0.28, 6.11, 6.52], [-0.24, 6.13, 8.8], [-1.79, 1.48, 9.05], [-1.84, 1.46, 11.27], [-0.3, 6.11, 11.06], [-0.0, 6.33, 13.25], [-1.55, 1.64, 13.55], [-1.66, 1.72, 15.77], [-0.04, 6.22, 15.64], [-0.09, 6.37, 17.75], [-1.55, 1.46, 17.97], [1.34, 2.54, 33.8], [-0.82, 3.79, 32.56], [1.63, 5.02, 32.57], [-1.15, 1.3, 31.5], [0.41, 4.41, 30.13], [0.09, 1.92, 28.96], [-12.93, 9.38, 28.97], [2.9, 5.65, 27.74], [1.34, 2.55, 26.52], [-0.8, 3.82, 25.28], [1.67, 5.07, 25.25], [-1.02, 1.36, 24.09], [0.44, 4.47, 22.8], [0.27, 2.15, 21.49], [-12.7, 9.22, 20.62], [2.98, 5.77, 20.59], [-0.53, 6.27, 33.8], [-2.68, 7.52, 32.56], [-3.33, 2.54, 32.57], [-3.01, 5.03, 31.5], [-1.46, 8.13, 30.13], [-1.77, 5.65, 28.96], [0.72, 6.9, 28.97], [-2.07, 3.17, 27.74], [-0.52, 6.27, 26.52], [-2.7, 7.52, 25.28], [-3.27, 2.48, 25.27], [-3.02, 4.99, 24.19], [-1.48, 8.03, 22.79], [-1.76, 5.57, 21.74], [0.76, 6.89, 21.65], [-2.16, 3.13, 20.5], [-7.35, 7.51, 33.8], [-9.51, 8.76, 32.56], [-7.06, 9.98, 32.57], [-9.84, 6.27, 31.5], [-8.28, 9.37, 30.13], [-8.59, 6.89, 28.96], [-6.1, 8.14, 28.97], [-8.9, 4.41, 27.74], [-7.34, 7.52, 26.52], [-9.51, 8.77, 25.29], [-7.03, 10.02, 25.29], [-9.8, 6.32, 24.1], [-8.22, 9.42, 22.91], [-8.55, 6.55, 20.49], [-6.3, 7.82, 21.69], [-5.92, 10.18, 20.47], [-5.49, 3.79, 33.8], [-7.65, 5.03, 32.56], [-5.2, 6.26, 32.57], [-4.87, 8.75, 31.5], [-6.42, 5.65, 30.13], [-6.73, 3.17, 28.96], [-4.24, 4.41, 28.97], [-3.93, 6.89, 27.74], [-5.48, 3.79, 26.52], [-7.65, 5.01, 25.27], [-5.19, 6.23, 25.29], [-4.94, 8.64, 24.1], [-6.51, 5.41, 22.77], [-3.66, 9.17, 21.5], [-4.27, 4.28, 21.81], [-3.92, 6.65, 20.52], [-9.21, 11.23, 33.8], [-14.47, 6.28, 32.56], [-12.02, 7.5, 32.57], [-11.7, 9.99, 31.5], [-13.25, 6.89, 30.13], [-10.46, 10.61, 28.96], [-11.07, 5.65, 28.97], [-10.76, 8.14, 27.74], [-9.21, 11.24, 26.52], [-14.45, 6.29, 25.33], [-12.01, 7.53, 25.24], [-11.64, 10.06, 24.15], [-13.0, 7.16, 22.59], [-10.36, 10.89, 21.89], [-10.84, 5.59, 21.71], [-10.13, 8.66, 20.49]], "largest_force_eV_per_A": 0.07}, "run_times": ["structure search with the learned potential PET-MAD and D3 (224 atoms): 584 s on 16 vCPUs (AMD EPYC).", "r²SCAN+rVV10 relaxation of a slab in our DFT code, 6 runs (80 to 224 atoms): 132 to 3,922 s each on 16 vCPUs (AMD EPYC).", "r²SCAN+rVV10 single point of a slab in our DFT code (224 atoms): 461 s on 60 vCPUs (Intel Xeon).", "r²SCAN+rVV10 single point of a slab in our DFT code, 2 runs (80 to 144 atoms): 167 to 323 s each on 16 vCPUs (AMD EPYC, Intel Xeon)."]}